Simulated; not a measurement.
{"formula": "SrPt2Zn", "space_group": "R-3m", "property": "relaxed structure and formation energy", "method": {"name": "r²SCAN", "program": "our DFT code", "known_error": "On alloys and other crystals with few anions or none in our tests, it missed measured formation enthalpies by 0.05 eV per atom and volumes by 1.5% on average. Its competing phases and elements may have used any of our builds. Put on one zero, their energies agreed within 0.13 meV per atom in nine of ten, but about one magnetic run in fifty ended in another state."}, "notes": ["A learned potential took the relaxation's first steps, and DFT finished it. No distortion of lower symmetry was looked for, except any that an order of spins or orbitals brings, so the crystal may be unstable against one.", "The values with spin–orbit coupling rest on a further run, with no atom moved. All the others leave it out. In our tests on six compounds, our DFT code and VASP differed by 0.01 eV per atom on average in the coupling's effect on the formation energy.", "The hull is built from a list of measured and predicted phases of these elements, in the same method. Most of those were relaxed by a learned potential and then loosely by DFT, which in a few left the potential's cell as it was.", "In our tests the cohesive energies of 22 transition metals missed by 0.4 eV per atom on average, and a compound carries its elements' errors in proportion.", "The states at the Fermi level are averaged over about 0.1 eV.", "A label such as Sr1 counts that element's sites, in the structure's order.", "The formation energy is relative to fcc Sr (ferromagnetic in r²SCAN, unlike the real metal; the moments lower that metal by about 8 meV per Sr atom), fcc Pt and hcp Zn.", "Our list of phases has no other structure of this formula, so none was compared."], "values": {"formation_energy_eV_per_atom": -0.86, "energy_above_hull_meV_per_atom": 0, "cohesive_energy_eV_per_atom": 4.52, "band_gap_eV": 0.0, "states_at_fermi_level_per_eV_per_atom": 0.33, "unenhanced_sommerfeld_coefficient_mJ_per_K2_per_mol_of_atoms": 0.77, "density_g_per_cm3": 11.88, "volume_Å3_per_atom": 18.99, "magnetic_order": "none", "formation_energy_with_spin_orbit_eV_per_atom": -0.828, "band_gap_with_spin_orbit_eV": 0.0, "states_at_fermi_level_with_spin_orbit_per_eV_per_atom": 0.35, "dimensions_of_bonding": 3, "is_polar": false, "nearest_neighbours_Å": {"Pt–Zn": 2.57, "Sr–Pt": 3.17, "Sr–Zn": 3.26}, "neighbours": {"Sr1": "6 Zn at 3.26 Å, 2 Sr at 3.45 Å and 12 Pt at 3.46 Å", "Sr2": "9 Pt (6 at 3.17 and 3 at 3.24 Å), 3 Zn at 3.33 Å and 4 Sr (1 at 3.45 and 3 at 3.53 Å)", "Pt": "3 Zn (1 at 2.57, 1 at 2.59 and 1 at 2.68 Å), 4 Pt at 2.82 Å and 5 Sr (2 at 3.17, 1 at 3.24 and 2 at 3.46 Å) [icosahedron]", "Zn1": "6 Pt at 2.68 Å and 6 Sr at 3.33 Å [icosahedron]", "Zn2": "6 Pt (3 at 2.57 and 3 at 2.59 Å), 3 Sr at 3.26 Å and 3 Zn at 3.26 Å"}, "lowest_mixture_of_other_formulas": [{"formula": "SrPt3Zn2", "space_group": "P6/mmm", "share_of_atoms": 0.643, "formation_energy_eV_per_atom": -0.828, "structure_is_from": "Alexandria"}, {"formula": "Sr2Pt3", "space_group": "Cmce", "share_of_atoms": 0.179, "formation_energy_eV_per_atom": -0.945, "structure_is_from": "OQMD"}, {"formula": "Sr2Pt2Zn", "space_group": "Immm", "share_of_atoms": 0.179, "formation_energy_eV_per_atom": -0.839, "structure_is_by_analogy": true}], "energy_above_that_mixture_meV_per_atom": -9}, "structure": {"cell": {"a": 5.642, "c": 24.8}, "sites": [["Sr", "3a", 0, 0, 0], ["Sr", "6c", 0, 0, 0.1393], ["Pt", "18h", 0.1665, 0.8335, 0.2525], ["Zn", "3b", 0, 0, 0.5], ["Zn", "6c", 0, 0, 0.3329]], "relaxed_in": "r²SCAN", "before_relaxation": {"source": "a guess, made by putting other elements into another crystal's structure, and relaxing or resizing it with learned potentials", "space_group": "R-3m", "cell": {"a": 5.642, "c": 24.747}, "sites": [["Sr", "3a", 0, 0, 0], ["Sr", "6c", 0, 0, 0.1399], ["Pt", "18h", 0.1663, 0.8337, 0.2522], ["Zn", "3b", 0, 0, 0.5], ["Zn", "6c", 0, 0, 0.3333]]}}, "notes_on_the_results": {"notes": ["The relaxed crystal is itself among the listed phases, one built by analogy with a form of SrPdPt₂.", "No lower state came from starting with parallel spins."]}, "run_times": {"relaxation_and_ground_state": ["The learned potential PET-MAD, first guess at the structure, which DFT may not use (12 atoms): 17 s on 4 vCPUs (AMD EPYC).", "Our DFT code, r²SCAN single point, 5 runs (12 atoms): from 9 s (196 k-points, light settings) to 27 s (392 k-points) on 4 vCPUs, summing to 85 s.", "Our DFT code, r²SCAN relaxation (12 atoms, 196 k-points, 5 steps): 8 s on 16 vCPUs (AMD EPYC).", "Our DFT code, r²SCAN single point with band energies (12 atoms, 196 k-points, bands at 150 k-points): 13 s on 16 vCPUs (AMD EPYC).", "Our DFT code, r²SCAN single point with density of states (12 atoms, 108 k-points, 864-point k-mesh for the density of states): 11 s on 16 vCPUs (AMD EPYC).", "Our DFT code, r²SCAN+SOC single point with density of states (12 atoms, 108 k-points, 864-point k-mesh for the density of states): 27 s on 16 vCPUs (AMD EPYC).", "Together these used 23 vCPU-minutes."]}}